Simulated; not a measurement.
{"material": "amorphous Zr₆₅Ba₁₉Ti₁₆ oxide", "nominal_atomic_percent": {"Ba": 6.76, "O": 64.41, "Ti": 5.69, "Zr": 23.13}, "how_its_cells_were_made": "The learned potential PET-MAD-S 1.6 cooled 6 melts of about 99 atoms (starting temperature 3800 to 4300 K) at 84 to 95 K/ps, with its pressure corrected to DFT's, to 45% of their starting temperature, and then to 300 K in a few ps. VASP, in r²SCAN+rVV10 without spin, then relaxed each glass's atoms and volume at 0 K. Springs kept the hot anions from pairing. So fast a quench leaves more disorder than a real glass has, and the composition may really crystallise or unmix.", "cell": "Number 1 of 6. One cell's values scatter about the glass's.", "atoms_in_the_cell": {"Ba": 7, "O": 65, "Ti": 6, "Zr": 23}, "structure": {"method": "A learned potential's quench, last relaxed in r²SCAN+rVV10 by our DFT code.", "cubic_cell_side_angstrom": 11.27, "positions_angstrom": {"Ba": [[2.19, 3.38, 1.47], [7.21, 5.7, 9.71], [8.01, 2.71, 4.79], [10.99, 6.43, 10.39], [3.02, 5.54, 8.55], [5.45, 1.62, 8.2], [7.73, 7.16, 5.73]], "O": [[6.7, 6.96, 1.96], [3.51, 5.25, 5.79], [9.61, 2.68, 7.45], [0.78, 4.38, 5.17], [3.91, 5.44, 2.19], [1.11, 3.48, 7.51], [7.62, 7.99, 8.33], [5.88, 4.3, 0.38], [3.24, 7.91, 3.64], [5.08, 7.17, 7.09], [5.79, 1.28, 10.66], [5.52, 7.09, 4.33], [8.15, 10.17, 0.12], [10.46, 3.31, 2.95], [5.89, 3.71, 6.69], [7.68, 9.28, 3.85], [9.61, 5.3, 5.49], [10.54, 8.67, 8.89], [3.5, 3.22, 9.2], [8.66, 7.65, 11.01], [2.49, 10.64, 2.45], [8.96, 10.93, 8.43], [3.68, 2.54, 4.96], [2.19, 0.13, 9.12], [9.18, 2.01, 0.13], [4.36, 10.4, 11.14], [2.51, 1.43, 7.11], [9.7, 9.55, 2.2], [0.99, 5.53, 2.35], [11.04, 1.18, 9.04], [9.91, 8.82, 5.87], [1.64, 1.9, 3.62], [9.49, 6.03, 2.69], [2.36, 8.6, 6.2], [5.92, 4.19, 3.99], [9.4, 4.61, 0.1], [10.54, 10.4, 11.14], [9.66, 4.93, 8.73], [3.94, 8.16, 1.19], [8.46, 0.05, 5.62], [4.14, 1.32, 1.99], [6.31, 9.44, 1.41], [7.66, 3.12, 9.66], [0.51, 3.54, 10.19], [9.29, 0.76, 3.28], [4.43, 10.36, 7.84], [0.21, 10.47, 3.83], [5.81, 0.97, 4.95], [6.57, 10.1, 9.58], [1.77, 9.97, 0.0], [1.92, 8.86, 8.79], [7.69, 3.74, 2.14], [0.46, 6.36, 7.61], [1.05, 8.32, 2.32], [6.36, 9.5, 6.28], [11.07, 1.55, 5.4], [4.73, 7.72, 9.61], [5.07, 10.14, 3.8], [11.27, 0.84, 1.71], [0.39, 10.48, 7.25], [2.71, 10.89, 5.13], [7.19, 0.81, 1.37], [2.22, 6.87, 11.06], [0.6, 7.48, 4.84], [2.28, 1.44, 11.23]], "Ti": [[6.63, 10.57, 4.95], [6.26, 10.85, 0.02], [4.79, 3.95, 5.37], [9.36, 4.41, 1.86], [3.19, 0.2, 0.84], [11.09, 1.58, 3.42]], "Zr": [[7.06, 2.61, 0.22], [0.28, 8.26, 7.01], [1.84, 2.2, 9.15], [1.78, 9.24, 4.2], [5.19, 8.41, 2.74], [1.66, 2.56, 5.66], [10.07, 0.71, 7.21], [11.14, 5.78, 4.04], [9.18, 0.36, 1.21], [5.89, 5.12, 2.19], [10.72, 4.61, 7.05], [3.94, 0.69, 3.89], [8.63, 9.29, 9.51], [3.92, 7.15, 5.52], [2.45, 6.85, 1.83], [9.84, 3.03, 9.69], [0.5, 10.39, 9.53], [5.71, 8.84, 8.18], [3.24, 8.62, 10.52], [0.49, 10.09, 1.58], [9.51, 10.1, 4.33], [2.59, 10.61, 7.25], [8.11, 8.46, 1.44]]}}, "density": {"method": "The volume that VASP's r²SCAN+rVV10 gave after the learned potential's quench.", "known_error": "It was 4% from the measured density (root mean square) in 45 oxide glasses and dense films.", "g_per_cm3": 5.09}, "thermal_conductivity": {"method": "Calculated by the harmonic theory of Allen and Feldman, in r²SCAN+rVV10 without spin, by our plane-wave PAW DFT code. That relaxed the cell's atoms again at its volume, to 0.003 eV/Å, and found its force constants by perturbation theory, at 500 eV and Γ. They were interpolated to 4×4×4 wavevectors, with the long-ranged forces of the Born charges. A mode's diffusivity sums its couplings to the others by the heat flux, and we gave that sum's delta function a Gaussian's standard deviation of 1.1 meV, which is four spacings of the lower half of the modes. The modes have Bose–Einstein statistics, and the structure is frozen at every temperature. Anharmonicity, the long free paths of sound waves, any electrons' heat and a film's interfaces are left out.", "known_error": "It usually reads low, and it failed its check on films. For about 55 bulk oxide glasses at room temperature, it gave a median 0.8 of the measured value, and 0.65 to 1.1 for eight in ten. About a quarter of those were measured as diffusivities, which we multiplied by our own heat capacities. For 19 oxide and nitride films the median was 0.8 too, but that range was 0.5 to 1.6, and it predicted the changes between one laboratory's films no better than assuming none. In–Zn and In–Ga–Zn oxides read 0.45 to 0.75, and no oxide of Hf or Zr could be checked. Other temperatures are nearly unchecked, and the cold values can be much lower still, as Si₃N₄'s was at 100 K.", "at_300_k_w_per_m_k": 0.8, "along_x_y_and_z_at_300_k_w_per_m_k": [0.822, 0.748, 0.829], "by_temperature_w_per_m_k": {"100 K": 0.402, "150 K": 0.556, "200 K": 0.667, "250 K": 0.745, "300 K": 0.8, "400 K": 0.868, "500 K": 0.906, "600 K": 0.928}}, "dielectric_response": {"method": "Perturbation theory in r²SCAN+rVV10 by our DFT code, on a shifted 2×2×2 mesh, with the ions' part from the harmonic modes at Γ. One soft mode can dominate that part in a cell.", "known_error": "These weren't themselves checked against measurements. In 356 oxide cells both constants were a median 2% above those of a method in VASP, whose static constant erred by about 25% against measured oxides. That one was 1.6 to 1.8 times too high for five of nine films with much La or Zr, and only 0.4 to 0.6 of the four highest measured constants, those of Nb₂O₅, SrTa₂O₆, LaLuO₃ and a bismuth borate.", "electronic_dielectric_constant": 4.26, "static_dielectric_constant": 19.7, "mean_born_charges_e": {"Ba": 2.85, "O": -2.47, "Ti": 4.34, "Zr": 4.98}}, "run_times": ["r²SCAN+rVV10 relaxation, perturbation theory with a field and Allen–Feldman sums in our DFT code (101 atoms): 780 s on 16 vCPUs (AMD EPYC)."]}